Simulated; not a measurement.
{"formula": "VP2", "space_group": "C2/m", "property": "optical response and colour of a metal", "method": {"name": "r²SCAN", "program": "dft", "known_error": "In our tests on 21 metals, its reflectance near 633 nm missed the measured one by 4 percentage points in the median, but by 19 to 28 in copper, TiN and AuAl₂, and in an earlier test by 38 in VN."}, "notes": ["The spectrum is that of independent particles, without local fields or spin–orbit coupling. The free electrons' damping isn't calculated, but taken as 0.1 eV. The transitions between bands are smeared by 0.1 eV, and their lifetimes, which would smooth peaks and dips, are left out.", "A reflectance is a flat surface's at normal incidence, and the colour is that of its mirror reflection in daylight. They and ε are means over polarisations. The film is free-standing and has that mean ε, and the sunlight is AM1.5G. The sphere is far smaller than the wavelength, and a value for a range is a mean over photon energy."], "structure": {"cell": {"a": 8.409, "b": 3.111, "c": 7.157, "beta": 119.19}, "sites": [["V", "4i", 0.1563, 0, 0.1983], ["P", "4i", 0.1428, 0, 0.5302], ["P", "4i", 0.3992, 0, 0.0967]], "relaxed_in": "r²SCAN", "starting_structure": "a calculated one from the Materials Project"}, "values": {"unscreened_plasma_energy_of_free_electrons_eV": null, "polarisation_of_plasmon_and_onset": "none, as they are those of the mean ε", "lowest_plasmon_eV": null, "interband_onset_eV": null, "reflectance_percent": {"450 nm": 49, "550 nm": 47, "633 nm": 46, "650 nm": 46}, "permittivity_at_633_nm": {"ε1": 19, "ε2": 16}, "interband_ε2": {"0.5 eV": 27, "0.75 eV": 18, "1 eV": 15, "1.25 eV": 16, "1.5 eV": 16, "2 eV": 16, "3 eV": 20, "5 eV": 20}, "colour_CIELAB": {"L*": 74, "a*": 0, "b*": -1, "C*": 1}, "sunlight_absorbed_by_an_opaque_piece_percent": 52, "daylight_through_a_10_nm_film_percent": 22, "width_of_hyperbolic_range_eV": 0.0, "absorption_of_a_small_sphere_in_water_um2_per_um3": {"400 to 700 nm": 6.3, "700 to 1350 nm": 2.9}, "mean_interband_ε2_from_800_to_2500_nm": 17}, "ground_state": {"method": "r²SCAN", "program": "dft", "energy_above_hull_meV_per_atom": 0, "magnetic_order": "none"}, "notes_on_the_results": {"notes": ["In this method it is a semimetal, whose few free carriers depend on how the Fermi level is smeared. Their plasma energy comes out about 1.3 eV (1.7 perpendicular to the ab plane, 1.1 along b and 1.0 along a), which is too rough to count as a value, and the plasmon gets none either.", "Up to 8 eV, the mean ε₂ of the transitions between bands has a local peak of 26 at 3.8 eV. It is already over 1 at 0.3 eV, the lowest energy that is looked at, so no onset is given.", "At 633 nm, depending on the polarisation, the reflectance runs from 44 to 52%, a contrast of 8 points.", "The absorption of a small sphere of it in water has no strong, clear peak between 0.5 and 5 eV, but rises to 28 μm² per μm³ by 5 eV. The sphere's plasmon needs ε₁ near −3.5 and a small ε₂.", "From 4.41 eV to 4.75 eV, ε₁ is negative for one polarisation and positive for another. But to count as hyperbolic it has to be larger in size than ε₂ in both, and no such range is 0.05 eV wide. Within that stretch it comes nearest at 4.56 eV, where ε is −1.8 + 20i along b and 1.8 + 22i at 18° from c."]}, "run_times": {"this_property": ["r²SCAN single point with independent-particle optics (6 atoms, 800 k-points, 37 empty bands): 8.2 min on 4 vCPUs (AMD EPYC)."]}}